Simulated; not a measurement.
{"title": "On fluorinated α-Al₂O₃(0001), with 10.2 F per nm², one Al atom takes 3 Me₂amd in exchange for the surface's halide", "sort": "ligand exchange", "process": "A model of a step in thermal atomic layer etching. Materials and reagents are varied systematically, so this pair needn't be a known or workable etch.", "surface": "fluorinated α-Al₂O₃(0001), with 10.2 F per nm². The reacting atom is one of the top Al atoms, chosen for its bonds to F. As prepared it has 2 O and 2 F as neighbours, of which 1 F is terminal. But the starting surface here is a rebuilt form that a search found, 0.97 eV below the prepared one in r²SCAN+rVV10, in which the Al atom has moved 5.5 Å and has 3 F and 3 O as neighbours.", "notation": "Each energy is that of its equation's right side less the left, so it's negative where energy is released. What isn't in square brackets is a gas. Me₂amd is N,N'-dimethylacetamidinate.", "series": [{"series": "On fluorides and fluorinated surfaces, a metal atom takes 3 Me₂amd in exchange for the surface's halide", "what_changes": "the surface", "here": "fluorinated α-Al₂O₃(0001), with 10.2 F per nm²"}, {"series": "On surfaces of Al₂O₃ that end in a halide, a metal atom takes 3 Me₂amd in exchange for the surface's halide", "what_changes": "the face or the site", "here": "fluorinated α-Al₂O₃(0001), with 10.2 F per nm²"}, {"series": "On fluorinated α-Al₂O₃(0001), with 10.2 F per nm², one Al atom takes 3 of an anionic ligand in exchange for the surface's halide", "what_changes": "the ligand", "here": "Me₂amd"}, {"series": "On fluorinated α-Al₂O₃(0001), with 10.2 F per nm², one Al atom takes one Me₂amd after another", "what_changes": "their number", "here": 3}, {"series": "On fluorides and fluorinated surfaces, a metal atom takes as many Me₂amd as its valence", "what_changes": "the surface", "here": "fluorinated α-Al₂O₃(0001), with 10.2 F per nm²"}], "method": {"slab": "The slab was cut from the bulk crystal, with 4 Al–O₃–Al layers, of which the lowest is held. Some of the top layer's O were each exchanged for two F, at places that were sought with the learned potential PET-MAD and ranked in r²SCAN+rVV10. Its back has the same ending, which is held too. For this record DFT relaxed all but the 42 held atoms of the slab's 154 (Al₅₆O₇₀F₂₈), in a periodic cell of 12.58 by 12.58 Å at 120° (1.37 nm²) that is 30 Å high.", "dft": "Plane-wave PAW DFT in our DFT code, with a cutoff of 570 eV (around which the plane waves fade out), the Γ point alone, Gaussian smearing of 0.02 eV and a dipole correction. Each gas is one molecule in a box, at the same cutoff. Structures were converged on r²SCAN+rVV10's own forces, to 0.03 eV/Å unless a doubt says otherwise, by our optimiser, in which a learned potential only chooses the next point. Each energy is then a single point with a search for lower electronic states, magnetic ones included. The values in HSE06-D3(BJ), rev-vdW-DF2, RPBE and ωB97M-V are such single points on r²SCAN+rVV10's structures, and not those methods' own minima or saddles. RPBE has no dispersion term, so can put a state that dispersion binds, as it does a large adsorbed molecule, far too high.", "search": "Each changed surface was searched with the potential PET-MAD-S 1.6, learned from r²SCAN without spin, with D3(BJ) added, in 576 to 672 relaxations from random starts, short hot dynamics, ligands placed anew and hops of anions. Only forms in which every ligand is whole and bonded to the reacting atom, and no other metal atom has moved by over 1.6 Å, were counted. Those counts include a deeper search, from new starts and with more moves of anions, for the starting surface, the surface with 2 Me₂amd on its Al atom and 2 F fewer, the surface with 3 Me₂amd on its Al atom and 3 F fewer and the surface without its Al atom and 3 F. The prepared surface stays the start unless DFT puts another form over 0.1 eV lower. A further search began from a form of the state before that DFT had relaxed. The vacancy was also searched without the limit on moves, which found nothing over 0.1 eV below the given form. More starts were then made from these states' forms and their relatives' (with other ligands, or more or fewer, on this slab or a like one), and most were first relaxed and ranked with a second learned potential. Such a start led DFT to the given form of [the starting surface] and [the surface without its Al atom and 3 F]. This record's counts and times leave out that ranking, and the starts that weren't kept. Molecules' shapes and spins were searched with the learned potential OrbMol-v2. DFT relaxed the lowest one or few of each, and its own lowest is given. A lower form may exist."}, "known_errors": ["This sort missed our check against the temperatures at which chlorosilanes and TiCl₄ begin to etch fluoride powders, which tests only an order. Over 17 cases, the energy of an atom's whole removal from one flat face in r²SCAN+rVV10 put 28 of 38 like pairs (74%) in the measured order, where the mark was 75% and chance gives 50%. Those cases rest on seven slabs, and no other ligand or sort of surface was tested.", "A search with twice the effort and another seed led DFT to a form of one of the changed surfaces over 0.1 eV lower in 11 of 46 repeated cases (by up to 1.33 eV). Those repeats were made without any deeper search. On halides, slabs with 1.5 to 2.1 times the atoms changed 12 cases' energies by 0.076 eV on average (2.1% of their mean size), and by at most 0.22. VASP, on the same structures and where it found the same total moments, changed 26 cases' energies by 0.035 eV on average (1.3% of their mean size), and by at most 0.18. A finer k-mesh changed 24 cases' energies by 0.007 eV on average (0.2% of their mean size), and by at most 0.08.", "With two or more ligands on the atom, one search alone can miss a far lower form. ", "Molecules and crystals passed our check of the changes between like cases, against measured or tabulated enthalpies, which include the vibrations that these energies lack. r²SCAN+rVV10's mean errors, with their shares of the enthalpies' mean size, were 0.17 eV (5%) for 19 sublimations of halides, 0.10 eV (9%) for 13 gaseous dimers and adducts, 0.31 eV (33%) for 9 gas reactions that each exchange two to four F for Cl (half of it from InF₃ alone) and 0.33 eV (35%) for 4 reactions that form gaseous acetylacetonates. In the first two groups its values mostly lie above the enthalpies. On r²SCAN+rVV10's structures the four shares were 4, 8, 50 and 52% in HSE06-D3(BJ); 11, 10, 39 and 46% in rev-vdW-DF2; 43, 42, 41 and 53% in RPBE; 4, 5, 35 and 24% in ωB97M-V.", "Energies are electronic ones, extrapolated to no smearing, with no zero-point, thermal or entropy terms and no spin–orbit coupling. They hold for this slab and coverage, and the slab's size wasn't varied for this case.", "These are differences between minima. No barrier was calculated, nor any decomposition of the ligands, and each gas is the one written molecule, though some would condense or form larger ones."], "values": [{"quantity": "energy to take up the last ligand from its acid", "definition": "[the surface with 2 Me₂amd on its Al atom and 2 F fewer] + H(Me₂amd) → [the surface with 3 Me₂amd on its Al atom and 3 F fewer] + HF", "eV": {"r²SCAN+rVV10": 1.23, "HSE06-D3(BJ)": 1.14, "rev-vdW-DF2": 1.24, "RPBE": 2.59, "ωB97M-V": 1.12}, "agreement": "The 4 methods with dispersion agree on the sign, and span 0.12 eV, or 10% of r²SCAN+rVV10's value. RPBE, without dispersion, has the same sign as r²SCAN+rVV10."}, {"quantity": "energy for the atom to leave with its ligands", "definition": "[the surface with 3 Me₂amd on its Al atom and 3 F fewer] → [the surface without its Al atom and 3 F] + Al(Me₂amd)₃", "eV": {"r²SCAN+rVV10": 5.41, "HSE06-D3(BJ)": 5.46, "rev-vdW-DF2": 4.73, "RPBE": 1.14, "ωB97M-V": 5.64}, "agreement": "The 4 methods with dispersion agree on the sign, and span 0.91 eV, or 17% of r²SCAN+rVV10's value. RPBE, without dispersion, has the same sign as r²SCAN+rVV10."}, {"quantity": "energy for the atom to leave as its plain halide", "definition": "[the starting surface] → [the surface without its Al atom and 3 F] + AlF₃", "eV": {"r²SCAN+rVV10": 4.46, "HSE06-D3(BJ)": 4.29, "rev-vdW-DF2": 3.89, "RPBE": 2.86, "ωB97M-V": 4.3}, "agreement": "The 4 methods with dispersion agree on the sign, and span 0.57 eV, or 13% of r²SCAN+rVV10's value. RPBE, without dispersion, has the same sign as r²SCAN+rVV10."}, {"quantity": "energy of the whole removal from this site", "definition": "[the starting surface] + 3 H(Me₂amd) → [the surface without its Al atom and 3 F] + Al(Me₂amd)₃ + 3 HF", "eV": {"r²SCAN+rVV10": 5.39, "HSE06-D3(BJ)": 5.02, "rev-vdW-DF2": 4.81, "RPBE": 4.41, "ωB97M-V": 5.24}, "agreement": "The 4 methods with dispersion agree on the sign, and span 0.58 eV, or 11% of r²SCAN+rVV10's value. RPBE, without dispersion, has the same sign as r²SCAN+rVV10."}], "notes": ["In the search for the surface with 3 Me₂amd on its Al atom and 3 F fewer, the learned potential met a form 0.48 eV below its own lowest, in which a ligand was no longer bonded to the reacting atom, and which DFT didn't calculate. That form was passed over, so the state may be metastable."], "states": {"about": "All of these are r²SCAN+rVV10's, unless a key names another method. An atom's number is its place in the cell, and a bonded neighbour is any atom within about 1.3 times the sum of the covalent radii. A slab's gap and edges are those of the whole thin slab at its k-points, surface states and underside included, so they aren't the material's own. Where a molecule has no bound empty level, its LUMO is a state of its box. The dipole is the whole cell's, and is positive where its positive end is on top. Numbers differ from state to state. Positions are those of the reacting atom, its ligands and their bonded neighbours, or of the atoms around a vacancy, with the vacuum along +z.", "each": [{"state": "the starting surface", "formula": "Al₅₆O₇₀F₂₈", "other_starts_relaxed_by_dft_lie_higher_by_eV": [0.2, 0.27, 0.4, 0.97], "bonded_neighbours_Å": {"Al144": "F136 1.73, F149 1.85, F150 1.91, O127 1.89, O125 1.92, O121 1.93"}, "bonds_that_tie_it_to_the_surface_Å": {"Al144": [1.73, 1.85, 1.89, 1.91, 1.92, 1.93]}, "bader_charges_e": {"Al144": 2.62}, "gap_eV": {"r²SCAN+rVV10": 5.84, "HSE06-D3(BJ)": 6.89}, "band_edges_from_the_vacuum_eV": {"r²SCAN+rVV10": {"highest_filled": -8.89, "lowest_empty": -3.05}, "HSE06-D3(BJ)": {"highest_filled": -9.8, "lowest_empty": -2.9}}, "dipole_e_Å": 0.89, "positions_Å": "O121 10.51 3.51 14.92; O125 9.64 1.13 14.73; O127 12.09 1.51 14.76; F136 9.49 2.67 16.96; Al144 10.77 1.96 16.04; F149 10.54 0.27 16.77; F150 12.40 2.51 16.88"}, {"state": "the surface with 2 Me₂amd on its Al atom and 2 F fewer", "formula": "Al₅₆C₈H₁₈N₄O₇₀F₂₆", "other_starts_relaxed_by_dft_lie_higher_by_eV": [0.0, 0.08, 0.36, 0.47, 0.92, 1.29], "bonded_neighbours_Å": {"Al144": "F136 1.80, O127 1.86, O121 1.96, O125 2.06, N168 1.97, N157 2.01"}, "bonds_that_tie_it_to_the_surface_Å": {"Al144": [1.8, 1.86, 1.96, 2.06]}, "ligands'_bonds_to_metal_atoms_Å": ["Me₂amd: N153–Al143 2.04, N157–Al143 2.06, N157–Al144 2.01", "Me₂amd: N168–Al144 1.97, N172–Al145 1.82"], "rise_from_its_starting_place_Å": 0.13, "bader_charges_e": {"Al144": 2.58, "N153": -1.43, "N157": -1.5, "N168": -1.45, "N172": -1.52, "sum over the ligands": -1.57}, "gap_eV": {"r²SCAN+rVV10": 4.4, "HSE06-D3(BJ)": 5.46}, "dipole_e_Å": 2.64}, {"state": "the surface with 3 Me₂amd on its Al atom and 3 F fewer", "formula": "Al₅₆C₁₂H₂₇N₆O₇₀F₂₅", "other_starts_relaxed_by_dft_lie_higher_by_eV": [0.0, 0.15, 0.24, 0.55, 0.69], "bonded_neighbours_Å": {"Al143": "O127 1.92, O121 1.98, O125 2.15, N156 2.00, N171 2.02, N186 2.12"}, "bonds_that_tie_it_to_the_surface_Å": {"Al143": [1.92, 1.98, 2.15]}, "ligands'_bonds_to_metal_atoms_Å": ["Me₂amd: N152–Al142 1.86, N156–Al143 2.00", "Me₂amd: N167–Al144 1.82, N171–Al143 2.02", "Me₂amd: N182–Al140 1.91, C184–Al140 2.39, N186–Al140 2.07, N186–Al143 2.12"], "rise_from_its_starting_place_Å": 0.29, "bader_charges_e": {"Al143": 2.56, "N152": -1.51, "N156": -1.42, "N167": -1.51, "N171": -1.43, "N182": -1.5, "N186": -1.47, "sum over the ligands": -2.4}, "gap_eV": {"r²SCAN+rVV10": 3.65, "HSE06-D3(BJ)": 4.65}, "band_edges_from_the_vacuum_eV": {"r²SCAN+rVV10": {"highest_filled": -5.02, "lowest_empty": -1.37}, "HSE06-D3(BJ)": {"highest_filled": -5.59, "lowest_empty": -0.94}}, "dipole_e_Å": 3.11, "positions_Å": "O121 10.56 3.50 14.95; O125 9.67 1.13 14.93; O127 12.16 1.46 15.00; Al140 8.92 4.02 15.56; Al142 9.82 -0.63 15.32; Al143 10.95 2.13 16.33; Al144 13.82 1.29 15.65; N152 9.80 -1.01 17.14; C153 9.09 -2.23 17.53; C154 10.59 -0.43 18.02; C155 10.99 -1.22 19.23; N156 11.02 0.83 17.85; C157 11.34 1.46 19.14; H158 8.19 -2.30 16.94; H159 8.77 -2.17 18.58; H160 9.68 -3.13 17.37; H161 11.95 -0.86 19.62; H162 10.26 -1.16 20.04; H163 11.09 -2.27 18.95; H164 10.71 1.07 19.94; H165 11.15 2.53 19.08; H166 12.39 1.32 19.44; N167 14.02 1.62 17.42; C168 15.26 1.12 18.03; C169 13.51 2.80 17.79; C170 14.26 3.61 18.81; N171 12.38 3.22 17.24; C172 12.07 4.62 17.51; H173 16.09 1.82 17.90; H174 15.12 0.89 19.09; H175 15.52 0.17 17.54; H176 13.64 4.34 19.31; H177 15.09 4.12 18.32; H178 14.71 2.94 19.55; H179 11.36 4.99 16.78; H180 11.61 4.77 18.50; H181 12.96 5.25 17.46; N182 8.99 5.00 17.20; C183 8.97 6.37 17.66; C184 8.94 3.94 17.95; C185 8.60 3.94 19.40; N186 9.13 2.80 17.21; C187 8.19 1.73 17.60; H188 9.39 6.47 18.66; H189 9.57 6.97 16.98; H190 7.95 6.75 17.67; H191 7.50 3.93 19.49; H192 8.98 3.06 19.91; H193 8.96 4.84 19.89; H194 7.17 2.12 17.60; H195 8.43 1.31 18.58; H196 8.23 0.92 16.89"}, {"state": "H(Me₂amd)", "formula": "C₄H₁₀N₂", "other_starts_relaxed_by_dft_lie_higher_by_eV": [0.05], "bonded_neighbours_Å": {"H1": "N2 1.00"}, "bader_charges_e": {"H1": 0.39, "N6": -1.24}}, {"state": "HF", "formula": "HF", "bonded_neighbours_Å": {"H1": "F2 0.92"}, "bader_charges_e": {"H1": 0.72, "F2": -0.72}}, {"state": "the surface without its Al atom and 3 F", "formula": "Al₅₅O₇₀F₂₅", "other_starts_relaxed_by_dft_lie_higher_by_eV": [0.55, 0.56, 0.66, 0.76, 0.76, 0.93], "bonded_neighbours_Å": {"O125": "Al143 1.69, Al119 1.81, Al106 1.92", "O127": "Al144 1.74, Al113 1.78, Al106 1.87", "O121": "Al141 1.74, Al117 1.78, Al106 1.86", "Al141": "F147 1.64, F134 1.88, O133 1.74, O121 1.74", "Al143": "O125 1.69, O120 1.70, O129 1.71", "F148": "Al144 1.64", "Al119": "O133 1.77, O125 1.81, O88 1.90, O101 1.94, O98 2.00, F136 1.81", "F136": "Al119 1.81, Al110 1.83"}, "gap_eV": {"r²SCAN+rVV10": 5.66, "HSE06-D3(BJ)": 6.65}, "dipole_e_Å": 0.97, "positions_Å": "Al119 8.04 1.61 13.92; O121 10.47 3.60 14.77; O125 9.54 1.13 14.81; O127 12.18 1.55 14.78; F136 6.96 0.37 14.67; Al141 8.96 3.99 15.53; Al143 9.84 -0.53 15.00; F148 13.44 2.67 17.14"}, {"state": "Al(Me₂amd)₃", "formula": "AlC₁₂H₂₇N₆", "bonded_neighbours_Å": {"Al1": "N32 1.99, N6 1.99, N17 1.99, N2 1.99, N36 1.99, N21 1.99, C4 2.42, C34 2.42, C19 2.42"}, "bader_charges_e": {"Al1": 2.55, "N2": -1.42, "N6": -1.42, "N17": -1.42, "N21": -1.42, "N32": -1.42, "N36": -1.42}, "homo_lumo_gap_eV": {"r²SCAN+rVV10": 4.02, "HSE06-D3(BJ)": 4.25}, "positions_Å": "Al1 10.33 9.35 9.61; N2 10.95 10.86 10.74; C3 11.96 11.88 10.86; C4 10.08 10.56 11.69; C5 9.90 11.29 12.98; N6 9.37 9.49 11.34; C7 8.26 9.01 12.12; H8 12.56 11.87 9.96; H9 12.64 11.71 11.71; H10 11.54 12.89 10.97; H11 8.88 11.66 13.06; H12 10.06 10.61 13.82; H13 10.59 12.13 13.07; H14 7.45 9.74 12.21; H15 8.55 8.72 13.14; H16 7.85 8.13 11.63; N17 11.86 9.25 8.34; C18 12.35 9.67 7.06; C19 12.45 8.31 9.07; C20 13.76 7.68 8.71; N21 11.71 8.02 10.13; C22 12.15 7.15 11.19; H23 13.37 10.07 7.10; H24 12.34 8.86 6.32; H25 11.70 10.46 6.68; H26 13.68 7.20 7.73; H27 14.07 6.95 9.44; H28 14.53 8.45 8.62; H29 11.36 7.12 11.95; H30 12.32 6.12 10.86; H31 13.06 7.49 11.68; N32 9.02 10.31 8.46; C33 8.49 11.59 8.10; C34 8.47 9.17 8.08; C35 7.32 9.08 7.13; N36 9.08 8.14 8.65; C37 8.80 6.76 8.33; H38 8.47 11.76 7.02; H39 7.47 11.75 8.47; H40 9.12 12.37 8.54; H41 6.46 9.64 7.52; H42 7.01 8.06 6.94; H43 7.58 9.55 6.17; H44 9.49 6.14 8.90; H45 7.78 6.46 8.60; H46 8.95 6.52 7.27"}, {"state": "AlF₃", "formula": "AlF₃", "bonded_neighbours_Å": {"Al1": "F4 1.63, F3 1.63, F2 1.63"}, "bader_charges_e": {"Al1": 2.6, "F4": -0.87}}]}, "run_times": ["r²SCAN+rVV10 relaxation in our DFT code, with the learned potential PET-MAD choosing the steps, 42 runs (150 to 196 atoms): 51 to 569 s each on 16 vCPUs (AMD EPYC, AMD EPYC 9755, Intel Xeon, Intel Xeon 6975P-C).", "r²SCAN+rVV10 single point in our DFT code, with a search for lower electronic states, 41 runs (150 to 196 atoms): 54 to 265 s each on 16 vCPUs (AMD EPYC, AMD EPYC 9755, Intel Xeon, Intel Xeon 6975P-C).", "search for low forms with the learned potential PET-MAD and D3(BJ), 15 runs (150 to 196 atoms): 987 to 8,398 s each on 16 vCPUs (AMD EPYC, Intel Xeon).", "search for low forms with the learned potential PET-MAD and D3(BJ), 2 runs (154 atoms): 2,964 to 3,187 s each on 32 vCPUs (AMD EPYC, Intel Xeon).", "rev-vdW-DF2 single point in our DFT code, with a search for lower electronic states, 5 runs (150 to 196 atoms): 88 to 110 s each on 16 vCPUs (AMD EPYC 9755, Intel Xeon 6975P-C).", "RPBE single point in our DFT code, with a search for lower electronic states, 5 runs (150 to 196 atoms): 57 to 154 s each on 16 vCPUs (AMD EPYC 9755, Intel Xeon, Intel Xeon 6975P-C).", "HSE06-D3(BJ) single point in our DFT code, with a search for lower electronic states, 5 runs (150 to 196 atoms): 13 to 24 s each on one H100.", "ωB97M-V single point in our DFT code, with a search for lower electronic states, 5 runs (150 to 196 atoms): 32 to 42 s each on one H100.", "search for a molecule's low forms with the learned potential OrbMol-v2, 4 runs (2 to 46 atoms): 16 to 192 s each on 8 vCPUs (AMD EPYC, Intel Xeon).", "r²SCAN+rVV10 relaxation of a molecule in our DFT code, with the learned potential OrbMol-v2 choosing the steps, 5 runs (2 to 46 atoms): 12 to 126 s each on 16 vCPUs (AMD EPYC).", "r²SCAN+rVV10 single point of a molecule in our DFT code, with a search for lower electronic states, 4 runs (2 to 16 atoms): 29 to 47 s each on 8 vCPUs (AMD EPYC).", "rev-vdW-DF2 single point of a molecule in our DFT code, with a search for lower electronic states, 3 runs (2 to 16 atoms): 18 to 47 s each on 8 vCPUs (AMD EPYC).", "RPBE single point of a molecule in our DFT code, with a search for lower electronic states, 3 runs (2 to 16 atoms): 9 to 29 s each on 8 vCPUs (AMD EPYC).", "HSE06-D3(BJ) single point of a molecule in our DFT code, with a search for lower electronic states, 2 runs (16 to 46 atoms): 27 to 147 s each on 16 vCPUs (AMD EPYC).", "ωB97M-V single point of a molecule in our DFT code, with a search for lower electronic states (16 atoms): 129 s on 16 vCPUs (AMD EPYC).", "HSE06-D3(BJ) single point of a molecule in our DFT code, with a search for lower electronic states, 2 runs (2 to 4 atoms): 19 to 20 s each on 8 vCPUs (AMD EPYC).", "ωB97M-V single point of a molecule in our DFT code, with a search for lower electronic states, 2 runs (2 to 4 atoms): 63 to 66 s each on 8 vCPUs (AMD EPYC).", "r²SCAN+rVV10 single point of a molecule in our DFT code, with a search for lower electronic states (46 atoms): 91 s on 16 vCPUs (AMD EPYC).", "rev-vdW-DF2 single point of a molecule in our DFT code, with a search for lower electronic states (46 atoms): 65 s on 16 vCPUs (Intel Xeon).", "RPBE single point of a molecule in our DFT code, with a search for lower electronic states (46 atoms): 68 s on 16 vCPUs (Intel Xeon).", "a run of our DFT code that needed more memory (46 atoms): 228 s on 16 vCPUs (Intel Xeon).", "ωB97M-V single point of a molecule in our DFT code, with a search for lower electronic states (46 atoms): 664 s on 32 vCPUs (AMD EPYC 9755)."]}